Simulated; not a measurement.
{"formula": "ThOS", "space_group": "P4/nmm", "property": "lattice thermal conductivity", "of": {"temperature_K": 300}, "method": {"name": "the phonons' Boltzmann equation with three-phonon, four-phonon and isotope scattering, and wave-like tunnelling between branches, on forces from r²SCAN", "program": "The DFT code, phono3py 4.13 and FourPhonon 1.3, with our own scripts for the force constants", "known_error": "In our test of r²SCAN near 300 K on 44 crystals that are bonded in three dimensions, it lay typically 13% above single crystals' measured values and 50% above polycrystals', and one in ten was off by a factor of 2."}, "notes": ["The conductivity is a mean over directions, for the perfect lattice as it is at 0 K, whether or not that survives to this temperature.", "The force constants were fitted to the forces in 108 randomly displaced supercells, with Born charges found by perturbation theory with r²SCAN.", "The strongest bonds set the cubic forces' share, which says little of a loosely held atom.", "The carriers' medians are weighted by the heat that each mode carries, and that of the free path needn't be the product of the other two. These medians follow whichever modes still carry the heat, so more scattering can raise them.", "Branches are counted from the lowest at each wavevector.", "The phonons' mesh has 2,025 wavevectors, and a listed mode's share of the heat is that of all its equivalent wavevectors together. The modes nearest Γ also stand for the longer waves that the mesh misses, so their shares, and those of the lowest frequencies, depend on the mesh.", "Tunnelling between branches is in the conductivity, and is left out of the shares of the heat and of the medians.", "The grains' walls are taken to scatter every phonon. The values by axis within one grain include tunnelling.", "The crystal is taken as perfectly ordered, and any mixing of its elements on one kind of site, as in a solid solution, would usually lower the conductivity, and greatly if their masses differ widely.", "Wavevectors q are in the reciprocal axes of the conventional cell.", "The vibrations are calculated without spin–orbit coupling, which can shift them with such heavy atoms.", "The remaining notes are on the crystal's structure and ground state.", "The gap in r²SCAN is typically 20 to 30% too narrow, by our tests.", "With spin–orbit coupling a gap in r²SCAN is usually too narrow, so it needn't be nearer the real one than the gap without."], "structure": {"origin_choice": 2, "cell": {"a": 3.977, "c": 6.772}, "sites": [["Th", "2c", 0.25, 0.25, 0.1995], ["O", "2a", 0.75, 0.25, 0], ["S", "2c", 0.25, 0.25, 0.6393]], "relaxed_in": "r²SCAN", "starting_structure": "a measured one from the Crystallography Open Database"}, "values": {"conductivity_W_per_m_K": 10, "conductivity_by_axis_W_per_m_K": {"a": 12, "b": 12, "c": 6.8}, "isotopically_pure_conductivity_W_per_m_K": 10, "conductivity_in_100_nm_grains_W_per_m_K": 6.1, "conductivity_by_axis_within_one_100_nm_grain_W_per_m_K": {"a": 7.4, "b": 7.4, "c": 3.5}, "frequency_below_which_heat_is_carried_in_100_nm_grains_cm-1": {"50%": 96, "90%": 361}, "percent_of_heat_by_the_lowest_three_branches_in_100_nm_grains": 51, "lattice_thermal_diffusivity_mm2_per_s": 5.0, "isochoric_heat_capacity_MJ_per_m3_K": 2.03, "heat_carriers": {"median_free_path_nm": 42, "median_speed_km_per_s": 2.6, "median_lifetime_ps": 17, "percent_of_heat_capacity_that_carries_half_the_heat": 1.4}, "frequency_below_which_heat_is_carried_cm-1": {"50%": 60, "90%": 302}, "percent_of_heat_by_frequency_cm-1": {"0 to 50": 44, "50 to 100": 27, "100 to 150": 10, "150 to 200": 4, "200 to 250": 4, "250 to 300": 2, "300 to 350": 3, "350 to 400": 4, "over 400": 3}, "percent_of_heat_by_branch": {"1": 21, "2": 19, "3": 29, "4": 6, "5": 6, "6": 1, "7 to 18": 17}, "modes_that_carry_the_most_heat": [{"branch": 3, "at": "q = (1/15, 0, 0)", "equivalent_wavevectors": 4, "frequency_cm-1": 30, "speed_km_per_s": 5.2, "lifetime_ps": 210, "percent_of_heat": 8.2}, {"branch": 3, "at": "q = (1/15, 0, 1/9)", "equivalent_wavevectors": 8, "frequency_cm-1": 40, "speed_km_per_s": 4.9, "lifetime_ps": 64, "percent_of_heat": 3.7}, {"branch": 1, "at": "q = (1/15, 0, 1/9)", "equivalent_wavevectors": 8, "frequency_cm-1": 20, "speed_km_per_s": 2.5, "lifetime_ps": 190, "percent_of_heat": 2.9}, {"branch": 3, "at": "q = (0, 0, 1/9)", "equivalent_wavevectors": 2, "frequency_cm-1": 26, "speed_km_per_s": 4.7, "lifetime_ps": 160, "percent_of_heat": 2.3}, {"branch": 1, "at": "q = (1/15, 0, 0)", "equivalent_wavevectors": 4, "frequency_cm-1": 16, "speed_km_per_s": 2.8, "lifetime_ps": 180, "percent_of_heat": 2.0}, {"branch": 2, "at": "q = (1/15, 1/15, 1/9)", "equivalent_wavevectors": 8, "frequency_cm-1": 28, "speed_km_per_s": 2.8, "lifetime_ps": 98, "percent_of_heat": 1.7}, {"branch": 3, "at": "q = (1/15, 1/15, 0)", "equivalent_wavevectors": 4, "frequency_cm-1": 42, "speed_km_per_s": 5.1, "lifetime_ps": 53, "percent_of_heat": 1.7}, {"branch": 3, "at": "q = (1/15, 1/15, 1/9)", "equivalent_wavevectors": 8, "frequency_cm-1": 49, "speed_km_per_s": 4.8, "lifetime_ps": 33, "percent_of_heat": 1.6}], "heat_capacity_weighted_anharmonic_linewidth_percent_of_frequency": 1.4, "cubic_forces_at_classical_thermal_displacements_percent_of_harmonic": 12, "four_phonon_percent_of_heat_carrying_phonons_scattering": 4, "tunnelling_percent_of_conductivity": 1}, "ground_state": {"method": "r²SCAN", "program": "dft", "energy_above_hull_meV_per_atom": 0, "magnetic_order": "none"}, "notes_on_the_results": {"notes": ["The conductivity would be 4% higher without four-phonon scattering, and unchanged in the relaxation-time approximation.", "Our own correction for the longest sound waves, which phono3py's mesh samples poorly, gives 12% of the conductivity.", "By the fitted force constants, the lowest optical mode at Γ is 93 cm⁻¹, moving the atoms mostly perpendicular to c, with 99% of its kinetic energy on Th; and the lowest mode of the waves that double the cell, at Z, is 49 cm⁻¹, moving the atoms mostly perpendicular to c, with 93% of its kinetic energy on Th. A mode can be low because its atoms are heavy, so these shares needn't show which atom is held most loosely.", "A separate calculation of its harmonic spectrum, by frozen waves, found no imaginary mode at its own wavevectors."]}, "run_times": {"this_property": ["Drawing of randomly displaced supercells: 1 s on 4 vCPUs (AMD EPYC).", "r²SCAN single point, 106 runs: from 10 s (18 atoms, 18 k-points) to 25 s (30 atoms, 16 k-points) on 4 vCPUs, summing to 31 min.", "r²SCAN single point, 6 runs (30 atoms): from 10 s (18 k-points) to 15 s (3×3×3 k-mesh) on 16 vCPUs (AMD EPYC), summing to 75 s.", "r²SCAN DFPT permittivity and Born charges with their ground state (6 atoms, 128 k-points, further k-points of its own for the field's response): 68 s on 4 vCPUs (Intel Xeon).", "phono3py and FourPhonon, phonon Boltzmann transport with three-phonon scattering and randomly sampled four-phonon processes, after a fit of force constants to given forces (6 atoms, 2,025 three-phonon q-points): 3.6 min on 16 vCPUs (AMD EPYC).", "Together these used 3.4 vCPU-hours."]}}